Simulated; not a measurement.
{"formula": "MgSnP2", "space_group": "I-42d", "property": "point defect", "of": {"defect": "Al on Sn's site"}, "method": {"name": "r²SCAN supercell at one k-point, searched from several starting structures in PBEsol, corrected for its size, and set against HSE06's band edges", "program": "VASP 6.6.1, with our DFT code for the band edges and the permittivity, and pydefect 0.10.1 for the correction", "known_error": "Twenty-four acceptors' levels were 0.26 eV from measured ones on average, and mostly too deep; formation energies were 0.5 eV off for Schottky and Frenkel pairs, nearly all in halides, and a like calculation of neutral oxygen vacancies was 0.8 eV off."}, "notes": ["Charges from +1 to −1 were calculated, in a supercell of 48 atoms whose images lie 11.0 Å apart. There, at one mean-value k-point, away from Γ, VASP relaxed nine defect structures with PBEsol, and then, with r²SCAN, the best at each charge that the defect held. A relaxation stops, often at its first step in the second functional, once it is predicted to gain under 4 meV more in the first or 8 meV in the second, and that gain is counted. One that runs out of steps may have up to 50 meV left. The size correction (after Kumagai and Oba) uses a static permittivity of 10.4 to 11.1 by axis.", "Only the nearest neighbours are listed, so longer bonds may be left out.", "The remaining notes are on the crystal's structure and ground state.", "The gap in r²SCAN is typically 20 to 30% too narrow, by our tests."], "structure": {"cell": {"a": 5.901, "c": 11.496}, "sites": [["Mg", "4a", 0, 0, 0], ["Sn", "4b", 0, 0, 0.5], ["P", "8d", 0.2537, 0.25, 0.125]], "relaxed_in": "r²SCAN", "starting_structure": "a calculated one from the Materials Project"}, "values": {"host_band_gap_eV": 2.09, "stable_charges": [0, -1], "transition_levels": [{"charges": "0/-1", "above_valence_band_eV": 0.05, "below_conduction_band_eV": 2.04, "kind": "shallow acceptor"}], "formation_energy_with_fermi_level_at_valence_band_top_eV": {"+1": 1.82, "0": 1.54, "-1": 1.59}, "formation_energy_with_fermi_level_in_mid_gap_eV": 0.54, "growth_for_these_energies": {"favours_the_defect": "most", "chemical_potentials_from_elements_at_0_K_eV": {"Al": -1.3, "Sn": -0.04}, "in_equilibrium_with": ["solid Mg₃P₂ from the Materials Project", "solid MgP₄ from the Materials Project", "solid AlP from the Materials Project"]}}, "ground_state": {"method": "r²SCAN", "program": "our DFT code", "energy_above_hull_meV_per_atom": 0, "magnetic_order": "none"}, "notes_on_the_results": {"notes": ["Aligned by the mean electrostatic potential, HSE06's valence-band top lies 0.27 eV below r²SCAN's, and its conduction-band bottom 0.06 eV above r²SCAN's, whose gap is 1.76 eV with the supercell's settings. These values leave out spin–orbit coupling, which hardly changes the ground state's gap. Unless it is said below, a deep level stays put while those edges move, so its depth changes by that edge's shift.", "The level (0/−1) is shallow: no deeper state of its hole was found by a search that began in PBEsol, and a hydrogen-like model with a calculated band mass of 0.42 free-electron masses binds it by roughly 0.051 eV. No positive state was found to be stable in the gap (though the crossing (+1/−1) lies only 0.12 eV inside the valence band).", "At a charge of −1, it has 4 P at 2.38 Å, where Sn had 4 P at 2.52 Å.", "At a charge of +1 it or the atoms near it can rearrange, but the best such structure that was found misses being stable by 0.28 eV where it comes nearest: it has 4 P at 2.30 to 2.47 Å, where Sn had 4 P at 2.52 Å, and lies 0.4 Å off the site, and one P atom has moved 1.2 Å off its site, and two P have formed a bond of 2.27 Å.", "With the Fermi level less than 0.50 eV below the conduction-band bottom its energy is below zero, so it would form until it had pushed the Fermi level back."]}, "run_times": {"this_property": ["Our DFT code, r²SCAN single point (8 atoms, 75 k-points): 9 s on 4 vCPUs (Intel Xeon Platinum 8488C).", "Our DFT code, HSE06 single point with band energies (8 atoms, 75 k-points, bands at 3 k-points): 26 s on 16 vCPUs (AMD EPYC).", "Our DFT code, r²SCAN single point with band energies (8 atoms, 5×5×5 k-mesh, bands at 4 k-points): 4 s on 4 vCPUs (AMD EPYC 9R45).", "Our DFT code, r²SCAN DFPT Γ-point phonons, permittivity and Born charges with their ground state (8 atoms, 75 k-points, 7×7×7 k-mesh for the density and further k-points of its own for the field's response): 73 s on 4 vCPUs (Intel Xeon 6975P-C).", "pydefect, finite-size charge corrections, 8 runs: 2 s each on 4 vCPUs (Intel Xeon), summing to 16 s.", "Its runs, timed or not, include those on the perfect crystal, and any on an element, but not those behind its hull of competing phases."]}}